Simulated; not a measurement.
{"formula": "MoAl12", "space_group": "Im-3", "property": "plasma frequency and Fermi velocity", "method": {"name": "r²SCAN", "program": "The DFT code and BoltzTraP2 26.3.1", "known_error": "In our tests on 28 metals, its plasma frequencies missed the measured ones by 13% in the median and were mostly too high, most of all in the magnets Fe and FeSn, at 1.7 and 2.6 times the measured."}, "notes": ["BoltzTraP2 interpolated the bands from 396 irreducible k-points. The sums over the Fermi surface are at 300 K, without spin–orbit coupling. The plasma frequency is Drude's, unscreened. All electrons are taken to have one mean free path λ, which isn't calculated. Correlations that make electrons heavier are left out."], "structure": {"cell": {"a": 7.536}, "sites": [["Mo", "2a", 0, 0, 0], ["Al", "24g", 0, 0.1867, 0.3073]], "relaxed_in": "r²SCAN", "starting_structure": "a calculated one from the Materials Project"}, "values": {"plasma_frequency_eV": 3.64, "rms_fermi_velocity_1e5_m_per_s": 5.69, "resistivity_times_mean_free_path_1e-16_ohm_m2": 22.7}, "ground_state": {"method": "r²SCAN", "program": "dft", "energy_above_hull_meV_per_atom": 15, "magnetic_order": "none"}, "run_times": {"this_property": ["r²SCAN single point with band energies, 2 runs (13 atoms, 6×6×6 k-mesh): 4 s (bands at 24 k-points) and 5 s (bands at 61 k-points) on 4 vCPUs (AMD EPYC).", "r²SCAN single point with band energies, 5 runs (13 atoms, 6×6×6 k-mesh): from 7 s to 10 s (both of those: bands at 320 k-points) on 16 vCPUs (AMD EPYC), summing to 40 s.", "BoltzTraP2, band interpolation and Boltzmann transport, 4 runs (13 atoms, 4 bands): from 5 s (24 irreducible k-points) to 8 s (396 irreducible k-points) on 4 vCPUs (AMD EPYC), summing to 25 s.", "Together these used 13 vCPU-minutes."]}}